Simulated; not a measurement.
{"formula": "AgInS2", "space_group": "Pna2_1", "property": "orbital make-up of the electronic states", "method": {"name": "r²SCAN, with Löwdin's projections of the states", "program": "our DFT code", "known_error": "In our tests on 61 crystals, our DFT code and VASP agreed within 0.05 eV on a centre and 1 point on a share nine times in ten, but another choice of orbitals often changes a share by 10 to 60% of itself, and typically moves a centre by 0.1 eV, or by 0.3 for an early metal's d and 0.7 for a metal's p."}, "notes": ["Our DFT code projects the states on free atoms' orbitals, made orthogonal by Löwdin's method, and our own script averages over energy, so counts and shares are approximate.", "A shell's centre is the mean energy of the middle 80% of its filled states, over all its element's atoms, and its marks are the means around their 10% and 90% points. Its count includes its share of the bonds, so a formally empty shell has one too.", "Energies are from the valence-band top, and states are counted down to −12 eV, or −17 for In 5s, In 5p and S 3p. A shell may have gaps between its marks, so its centre is a mean and needn't be a level. Weight in a distant band can pull a mark far out, and the centre too.", "The shares of the highest filled and the lowest empty state are means over any states that are degenerate with them. Those within 0.3 eV can differ, since a flatter band nearby can outweigh that state.", "These states are calculated without spin–orbit coupling, which would split In 5p.", "The remaining notes are on the crystal's structure and ground state.", "r²SCAN puts Cu's and Ag's filled d levels too high, so such a compound's gap is typically 0.6 to 1.1 eV too narrow, and can close."], "caution": "Some of these results are doubtful; see the notes after them.", "structure": {"cell": {"a": 7.049, "b": 8.299, "c": 6.743}, "sites": [["Ag", "4a", 0.0883, 0.1239, 0], ["In", "4a", 0.077, 0.6258, -0.0043], ["S", "4a", 0.0718, 0.6217, 0.3641], ["S", "4a", 0.0892, 0.1286, 0.3787]], "relaxed_in": "r²SCAN", "starting_structure": "a measured one from the Crystallography Open Database"}, "values": {"filled_shells": {"Ag 4d": {"electrons_per_atom": 9.8, "centre_eV": -2.77, "lower_mark_eV": -4.0, "upper_mark_eV": -1.0}, "In 5s": {"electrons_per_atom": 0.9, "centre_eV": -6.65, "lower_mark_eV": -13.1, "upper_mark_eV": -3.5}, "In 5p": {"electrons_per_atom": 1.5, "centre_eV": null, "lower_mark_eV": null, "upper_mark_eV": -1.6}, "S 3p": {"electrons_per_atom": 4.8, "centre_eV": -2.86, "lower_mark_eV": -5.2, "upper_mark_eV": -0.6}}, "shares_within_0.3_eV_of_the_valence_band_top_percent": {"S 3p": 65, "Ag 4d": 30, "In 5p": 1, "the rest": 3}, "shares_within_0.3_eV_of_the_conduction_band_bottom_percent": {"In 5s": 31, "S 3p": 17, "Ag 4d": 1, "the rest": 50}, "shares_of_the_highest_filled_state_percent": {"S 3p": 68, "Ag 4d": 29, "In 5p": 1, "the rest": 3}, "shares_of_the_lowest_empty_state_percent": {"In 5s": 33, "S 3p": 9, "the rest": 58}}, "ground_state": {"method": "r²SCAN", "program": "our DFT code", "energy_above_hull_meV_per_atom": 0, "magnetic_order": "none"}, "notes_on_the_results": {"notes": ["Part of In 5p lies far down, among the s bands, which pull its lower mark down to −12.8 eV, and can pull its centre too, which comes out at −5.88 eV, so neither is given as a value.", "At the conduction-band bottom the band is so light that few k-points lie near it, so the shares within 0.3 eV of it may be off by 10 points.", "The rest of the states lies in shells that aren't named, such as most elements' outer s, or in no orbital, as between the atoms. At the conduction-band bottom it is so large that the named shells are a poor description. Most metals' empty p shells aren't projected on, so their neighbours' counts and shares take in part of that weight."]}, "run_times": {"this_property": ["Our DFT code, r²SCAN single point with density of states (16 atoms, 80 k-points, 504-point k-mesh for the density of states): 59 s on 16 vCPUs (AMD EPYC)."]}}